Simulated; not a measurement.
{"formula": "Rb2BrClF8", "space_group": "Immm", "property": "electric field gradients and quadrupole couplings", "method": {"name": "r²SCAN", "program": "dft", "known_error": "In our tests on 74 crystals, 83 quadrupole couplings of various elements lay typically 10% from the measured ones, and within 25% four times in five, though small ones can be far off."}, "notes": ["The gradients are for atoms at rest. Vzz is the tensor's principal value of largest size. A coupling is the size of eQVzz/h, for the isotope's tabulated quadrupole moment Q (Stone, IAEA, INDC(NDS)-0833, 2021). A site's number counts its element's sites in the structure's order.", "The remaining notes are on the crystal's structure and ground state.", "The gap of a halide in r²SCAN is typically 25 to 35% too narrow, by our tests."], "structure": {"cell": {"a": 5.308, "b": 6.594, "c": 11.707}, "sites": [["Rb", "4i", 0, 0, 0.2857], ["Br", "2b", 0, 0.5, 0.5], ["Cl", "2d", 0.5, 0, 0.5], ["F", "4h", 0, 0.2117, 0.5], ["F", "4j", 0.5, 0, 0.1643], ["F", "8l", 0, 0.3073, 0.1111]], "relaxed_in": "r²SCAN", "starting_structure": "a calculated one, made by putting other elements into a structure from the Materials Project or the Crystallography Open Database and relaxing it with the learned potential PET-OMat"}, "values": {"sites": {"Rb": {"Vzz_1e21_V_per_m2": -2.32, "asymmetry": 0.44, "isotope": "87Rb", "quadrupole_coupling_size_MHz": 7.48, "highest_NQR_line_MHz": 3.86}, "Br": {"Vzz_1e21_V_per_m2": -157, "asymmetry": 0.01, "isotope": "79Br", "quadrupole_coupling_size_MHz": 1170, "highest_NQR_line_MHz": 585}, "Cl": {"Vzz_1e21_V_per_m2": -76.5, "asymmetry": 0.0, "Vzz_axis": "along a", "isotope": "35Cl", "quadrupole_coupling_size_MHz": 151, "highest_NQR_line_MHz": 75.6}, "F1": {"Vzz_1e21_V_per_m2": 20.0, "asymmetry": 0.29}, "F2": {"Vzz_1e21_V_per_m2": 19.3, "asymmetry": 0.16}, "F3": {"Vzz_1e21_V_per_m2": 23.7, "asymmetry": 0.08}}}, "ground_state": {"method": "r²SCAN", "program": "dft", "energy_above_hull_meV_per_atom": 22, "magnetic_order": "none"}, "notes_on_the_results": {"notes": ["By Löwdin's projections, Cl's p orbital along the axis of Vzz holds 1.99 electrons, and the two across it 0.90 each on average. These counts move charge from anions to cations, so they compare only between sites with like neighbours, and to about 0.03 electron. In our tests such counts followed large changes of a gradient, but not always those of about 10%."]}, "run_times": {"this_property": ["r²SCAN single point with electric field gradients (12 atoms, 240 k-points): 19 s on 4 vCPUs (Intel Xeon).", "r²SCAN single point (12 atoms, 240 k-points): 27 s on 4 vCPUs (Intel Xeon).", "Together these used 3.1 vCPU-minutes."]}}